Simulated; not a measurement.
{"formula": "BaSr3Pt", "space_group": "I4mm", "property": "optical response and colour of a metal", "method": {"name": "r²SCAN+rVV10", "program": "dft", "known_error": "In our tests on 21 metals, its reflectance near 633 nm missed the measured one by 4 percentage points in the median, but by 19 to 28 in copper, TiN and AuAl₂, and in an earlier test by 38 in VN."}, "notes": ["The spectrum is that of independent particles, without local fields or spin–orbit coupling. The free electrons' damping isn't calculated, but taken as 0.1 eV. The transitions between bands are smeared by 0.1 eV, and their lifetimes, which would smooth peaks and dips, are left out.", "A reflectance is a flat surface's at normal incidence, and the colour is that of its mirror reflection in daylight. They and ε are means over polarisations. The film is free-standing and has that mean ε, and the sunlight is AM1.5G. The sphere is far smaller than the wavelength, and a value for a range is a mean over photon energy.", "Local fields would change ε most for light polarised perpendicular to its layers.", "The lowest plasmon is taken as the first energy at which ε₁ rises through zero with an ε₂ under 2, or under 5 if that zero is sharp. The strongest peak of energy loss can lie far higher."], "structure": {"cell": {"a": 6.053, "c": 12.645}, "sites": [["Ba", "2a", 0, 0, 0], ["Sr", "2a", 0, 0, 0.4727], ["Sr", "4b", 0, 0.5, 0.2366], ["Pt", "2a", 0, 0, 0.239]], "relaxed_in": "r²SCAN+rVV10", "starting_structure": "a calculated one from the Open Quantum Materials Database"}, "values": {"unscreened_plasma_energy_of_free_electrons_eV": 1.55, "least_unscreened_plasma_energy_over_polarisations_eV": 1.47, "polarisation_of_plasmon_and_onset": "along c", "lowest_plasmon_eV": 7.12, "interband_onset_eV": null, "reflectance_percent": {"450 nm": 44, "550 nm": 55, "633 nm": 58, "650 nm": 59}, "permittivity_at_633_nm": {"ε1": -5.8, "ε2": 8.3}, "interband_ε2": {"0.5 eV": 43, "0.75 eV": 39, "1 eV": 33, "1.25 eV": 23, "1.5 eV": 17, "2 eV": 8.0, "3 eV": 3.6, "5 eV": 2.0}, "plasmonic_quality_−ε1/ε2_at_633_nm": 0.7, "colour_CIELAB": {"L*": 79, "a*": -1, "b*": 12, "C*": 12}, "sunlight_absorbed_by_an_opaque_piece_percent": 42, "daylight_through_a_10_nm_film_percent": 53, "width_of_hyperbolic_range_eV": 0.0, "absorption_of_a_small_sphere_in_water_um2_per_um3": {"400 to 700 nm": 48, "700 to 1350 nm": 7.3}, "mean_interband_ε2_from_800_to_2500_nm": 31}, "ground_state": {"method": "r²SCAN+rVV10", "program": "dft", "energy_above_hull_meV_per_atom": 0, "magnetic_order": "none"}, "notes_on_the_results": {"notes": ["The free electrons' plasma energy is 1.55 eV (1.5 across c and 1.7 along c). The plasmon is given for light polarised along c, where the crystal conducts best. That polarisation's ε₁ first rises through zero at 0.15 eV, but with an ε₂ of 114 that is too damped to count as a plasmon. The lowest zero that is sharp, or has little loss, is the plasmon at 7.12 eV. By axis, the lowest plasmons are: 6.04 eV (a zero at 0.11 eV is too damped) across c and 7.12 eV (a zero at 0.15 eV is too damped) along c.", "For light polarised along c, the ε₂ of the transitions between bands is already over 1 at 0.3 eV, the lowest energy that is looked at, so no onset is given. A clear window, in which it stays under 1 just above the plasmon, is looked for only where the plasmon lies under 5 eV.", "At 633 nm, depending on the polarisation, it reflects 60% across c and 55% along c, a contrast of 6 points by the unrounded values.", "Between 0.5 and 5 eV, a small sphere of it in water absorbs with its most prominent peak at 4.39 eV, where its cross-section for each volume is 102 μm² per μm³ and ε is −1.3 + 2.7i for the polarisation that absorbs most. The sphere's plasmon needs ε₁ near −3.5 and a small ε₂.", "From 6.04 eV to 6.52 eV, ε₁ is negative for one polarisation and positive for another, and that is the widest of several such stretches. But to count as hyperbolic it has to be larger in size than ε₂ in both, and no such range is 0.05 eV wide. Within that stretch it comes nearest at 6.28 eV, where ε is 0.24 + 1.6i across c and −0.48 + 1.7i along c."]}, "run_times": {"this_property": ["r²SCAN+rVV10 single point with independent-particle optics (5 atoms, 245 k-points, 116 bands, k·p interpolation between the k-points): 69 s on 4 vCPUs (AMD EPYC)."]}}